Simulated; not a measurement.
{"formula": "Sr3(BO3)P", "space_group": "P6_3/mmc", "property": "pair of antisites", "of": {"defect": "B and Sr on each other's sites", "ends_as": "another defect, in which an exchanged atom lies far from the site that it was given", "charge": 0}, "method": {"name": "r²SCAN supercell, relaxed in a fixed cell", "program": "dft", "known_error": "It wasn't checked against measurement; in our tests larger cells changed it by up to 0.52 eV, and may change it by more where the two atoms aren't neighbours or leave their sites."}, "notes": ["Two nearby atoms of unlike elements, from among B and Sr, were exchanged in a supercell of 64 atoms that repeats every 10.5 Å, and all atoms were relaxed in the fixed cell.", "Only the neutral defect was calculated, though in a crystal with a gap a charged one may cost less.", "An element's sites are numbered in the order in which the structure lists them.", "The remaining notes are on the crystal's structure and ground state.", "The gap in r²SCAN is typically 20 to 30% too narrow, by our tests."], "caution": "Some of these results are doubtful; see the notes after them.", "values": {"energy_to_exchange_two_nearby_atoms_eV": 6.03}, "structure": {"cell": {"a": 5.262, "c": 12.742}, "sites": [["Sr", "2b", 0, 0, 0.25], ["Sr", "4f", "1/3", "2/3", 0.6009], ["B", "2c", "1/3", "2/3", 0.25], ["P", "2a", 0, 0, 0], ["O", "6h", 0.4845, 0.969, 0.25]], "relaxed_in": "r²SCAN", "starting_structure": "a measured one from the Crystallography Open Database"}, "ground_state": {"method": "r²SCAN", "program": "dft", "energy_above_hull_meV_per_atom": 0, "magnetic_order": "none"}, "notes_on_the_results": {"notes": ["The cheapest pair is B–Sr2 (3.58 Å), whose exchange takes 6.03 eV.", "The exchanged Sr ends 1.5 Å and the exchanged B ends 2.0 Å from the site that it was given, so the energy is that of what the swap turns into, and not of a plain pair of antisites. The distances that shorten by 0.4 Å or more, to under 3.6 Å, are 1 Sr–Sr from 4.47 to 3.35 Å, 2 B–O from 2.52 to 1.39 Å, 1 O–Sr from 4.68 to 2.56 Å, 1 B–Sr from 3.58 to 2.85 Å, 1 B–P from 3.30 to 1.96 Å, 1 P–Sr from 4.40 to 3.18 Å and 17 more, which may include new bonds. In all, 2 B, 1 Sr and 2 O move by 0.7 to 2.3 Å.", "The crystal's gap in r²SCAN is 2.57 eV, and the swap leaves no level deep in it, and no free electrons or holes.", "A learned potential (PET-OMat) gave DFT its first guesses. It also pushed the atoms around this pair to look for other minima, and the lowest that it reached in that way led DFT to the form that counts. Also relaxed: B–Sr1 (6.08 Å) from a pushed guess, 1.73 eV higher; B–Sr1 (3.04 Å), 5.85 eV higher."]}, "run_times": {"this_property": ["The learned potential PET-OMat, relaxations of a supercell with an antisite pair, 2 runs (64 atoms): 1.7 min (2 defect positions) and 2.0 min (1 defect position) on 16 vCPUs.", "r²SCAN relaxation in a fixed cell, 5 runs (64 atoms, 2×2×2 k-mesh): from 28 s (5 steps) to 70 s (16 steps) on 16 vCPUs (AMD EPYC), summing to 3.6 min.", "r²SCAN single point, 8 runs (64 atoms): from 26 s (2×2×2 k-mesh, spin-polarised) to 47 s (3×3×3 k-mesh) on 16 vCPUs (AMD EPYC), summing to 4.9 min.", "r²SCAN single point (16 atoms, 108 k-points): 8 s on 4 vCPUs (AMD EPYC).", "r²SCAN single point (16 atoms, 32 k-points): 10 s on 4 vCPUs (AMD EPYC).", "Together these used 3.3 vCPU-hours.", "Its runs, timed or not, include those on the perfect crystal."]}}